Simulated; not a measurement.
{"formula": "Sr2GaSiP", "space_group": "P2_1/m", "property": "Bader charges", "method": {"name": "r²SCAN+rVV10, with Bader's analysis of the density", "program": "our DFT code", "known_error": "In our tests on over 100 crystals, our DFT code's and VASP's mean charges of an element differed by 0.01 e in the median, and by about 0.3 e at most, in perchlorates, where our DFT code's match a calculation with all the electrons."}, "notes": ["A Bader charge is not an oxidation state: in a salt it's usually smaller, and in an alloy it also counts how the atoms share the space.", "Our own script averages the atoms' charges, and gives any maximum of the density on a bond between two like atoms of a non-metal or metalloid to those atoms."], "caution": "The crystal's structure or ground state is in some doubt; see the notes after the results.", "structure": {"cell": {"a": 7.446, "b": 4.199, "c": 9.317, "beta": 107.5}, "sites": [["Sr", "2e", 0.1842, 0.25, 0.4029], ["Sr", "2e", 0.231, 0.25, 0.964], ["Ga", "2e", 0.5024, 0.25, 0.7344], ["Si", "2e", 0.68, 0.25, 0.3004], ["P", "2e", 0.823, 0.25, 0.8232]], "relaxed_in": "r²SCAN+rVV10", "starting_structure": "a calculated one from the Alexandria database"}, "values": {"mean_charges_e": {"Sr": 1.41, "Ga": 0.0, "Si": -1.21, "P": -1.62}, "mean_basin_volumes_Å3": {"Sr": 20.9, "Ga": 23.0, "Si": 40.1, "P": 34.0}}, "ground_state": {"method": "r²SCAN+rVV10", "program": "our DFT code", "energy_above_hull_meV_per_atom": 102, "magnetic_order": "none"}, "notes_on_the_results": {"notes": ["The remaining notes are on the crystal's structure and ground state.", "In r²SCAN+rVV10, a gap as narrow as this crystal's is often half the real one, or less."]}, "run_times": {"this_property": ["Our DFT code, r²SCAN+rVV10 single point with Bader charges (10 atoms, 144 k-points): 10 s on 16 vCPUs (AMD EPYC)."]}}